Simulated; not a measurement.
{"series": "A molecule breaks one of a surface atom's bonds (the etchant: X₂; the proton's relay: none; the surface: Si(100)-(2×1), with one X on each dimer atom; the site: 1; the bond: to *Si (a back bond); the atom's end groups: X₃; the atom's bonds to the solid: 1; the earlier steps: 2 × X₂; the atom's replaced neighbours: 1 Ge)", "what_changes": "the halogen X", "about": "These values are gathered from the members' own records, and the series may have further members that aren't given here. A pair of members is compared in the methods that have both. The methods disagree on it if two put it in opposite orders, each by more than any stated margin, and it's otherwise too close to tell if one is within that margin. Signs are counted likewise. A percentage is null where the mean size is within the margin. Agreement between methods doesn't show that they're right.", "quantities": [{"quantity": "the reaction energy, in eV", "methods_and_checks": ["Plane-wave PAW DFT on slabs in the DFT code, with no zero-point terms. A learned potential proposed the structures, r²SCAN+rVV10 converged them, and any other method is a single point on those. Where 17 saddles from the same search were set against experiments, mostly for small molecules on silicon and metals, r²SCAN+rVV10's energy from the gas was off by 0.38 eV on average (70% of their mean size), and too low in 16. Against seven measured activation energies of eliminations from silanes, halodisilanes and germanes in the gas, r²SCAN+rVV10 with zero-point terms was off by 0.18 eV on average (8%), and missed our mark on the changes between like reactions (0.28 eV off, or about 100% of their mean size). On those molecules ωB97M-V (7%) and CCSD(T) (5%) met our marks. The highest step of one atom's removal didn't predict the measured activation energies of eight whole etches of Si and SiO₂, and missed our mark. Three of those, all by halogens or their atoms, had a stage for which no path to a stable product was found, and the other five were off by 0.8 eV on average (about 80%). RPBE has no dispersion term, so can put a state that dispersion binds, as it does a large adsorbed molecule, far too high. The methods' agreement is therefore also counted without it."], "members": [{"member": "F", "note": "Its own record lists a doubt. A search for the etchant's first reaction there has a record of its own. Earlier steps left its group in a pit, and the value includes the relief of any strain there.", "r²SCAN+rVV10": -7.58, "HSE06-D3(BJ)": -7.47, "rev-vdW-DF2": -7.31, "RPBE": -7.75, "ωB97M-V": -7.6}, {"member": "Cl", "note": "Its own record lists a doubt. A search for the etchant's first reaction there has a record of its own. Earlier steps left its group in a pit, and the value includes the relief of any strain there. Its layer is crowded, and the value includes that strain or its relief.", "r²SCAN+rVV10": -4.53, "HSE06-D3(BJ)": -4.2, "rev-vdW-DF2": -4.15, "RPBE": -5.31, "ωB97M-V": -4.28}], "agreement": {"margin": 0.03, "all methods but RPBE": {"on_each_member's_sign": {"agree": 2, "disagree": 0}, "on_each_pair's_order": {"agree": 1, "disagree": 0}}, "all methods": {"on_each_member's_sign": {"agree": 2, "disagree": 0}, "on_each_pair's_order": {"agree": 1, "disagree": 0}}, "HSE06-D3(BJ) against r²SCAN+rVV10": {"on_each_member's_sign": {"agree": 2, "disagree": 0}, "on_each_pair's_order": {"agree": 1, "disagree": 0}, "mean_difference": 0.22, "mean_absolute_difference_as_percent_of_the_mean_size": 3.6, "mean_absolute_difference_in_changes_between_members_as_percent_of_their_mean_size": 7.2}, "rev-vdW-DF2 against r²SCAN+rVV10": {"on_each_member's_sign": {"agree": 2, "disagree": 0}, "on_each_pair's_order": {"agree": 1, "disagree": 0}, "mean_difference": 0.325, "mean_absolute_difference_as_percent_of_the_mean_size": 5.4, "mean_absolute_difference_in_changes_between_members_as_percent_of_their_mean_size": 3.6}, "ωB97M-V against r²SCAN+rVV10": {"on_each_member's_sign": {"agree": 2, "disagree": 0}, "on_each_pair's_order": {"agree": 1, "disagree": 0}, "mean_difference": 0.115, "mean_absolute_difference_as_percent_of_the_mean_size": 2.2, "mean_absolute_difference_in_changes_between_members_as_percent_of_their_mean_size": 8.9}, "RPBE against r²SCAN+rVV10": {"on_each_member's_sign": {"agree": 2, "disagree": 0}, "on_each_pair's_order": {"agree": 1, "disagree": 0}, "mean_difference": -0.475, "mean_absolute_difference_as_percent_of_the_mean_size": 7.8, "mean_absolute_difference_in_changes_between_members_as_percent_of_their_mean_size": 20.0}}}]}